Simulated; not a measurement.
{"material": "ZrO2 with Cr on 18.8% of the cation sites and compensating vacancies on 4.69% of the O sites, stress-free", "series": ["ZrO2 with 6 X on cation sites and 3 anion vacancies, in a cell of 32 formula units, stress-free: the element X changes", "Fluorite oxides with 6 Cr on cation sites and 3 anion vacancies, in a cell of 32 formula units, stress-free: the host changes", "ZrO2 with 2n Cr on cation sites and n anion vacancies, in a cell of 32 formula units, stress-free: the number n changes"], "method": "Plane-wave PAW DFT in our DFT code, with static nuclei, in a neutral periodic cell of 32 formula units, Zr26Cr6O61. Structures were searched with the learned potential PET-MAD, which also proposed the steps, and relaxed on r²SCAN+rVV10's forces at the k-point (¼, ¼, ¼). Values in r²SCAN, PBEsol and LDA are each relaxed again in that functional, on its own lattice, and HSE06's are single points on the r²SCAN+rVV10 structures. Energies, gaps and charges are taken on four k-points that include Γ, after a search for lower electronic states, which also tries spin in the main method, and in the others if the gap is narrow. A gap is between the last filled and the first empty level there, a defect's included. The smooth cutoff is centred at 570 eV, or 510 eV in HSE06. The cell's edges are free and its angles held, but for the monoclinic phase's own. The polar phase's long axis is a, its polar and spacer layers alternate along b, and its polar axis is c. Space groups are those of the pure oxides. Each phase was tested for a plateau by relaxing its atoms further, towards 0.001 eV/Å, and then its cell if they moved, and any fall of over 0.5 meV per formula unit was kept. The cations are in one fixed quasi-random arrangement. The moments of Cr start high and parallel, and there is no Hubbard U. The search for lower states seldom changes that order, though opposed moments can lie lower, and by unlike amounts in different structures. Coordinations are Hoppe's effective ones, with their weighted bond lengths. PET-MAD tried each compensating vacancy or guest anion on each site in turn, separately in each stress-free phase. With several such vacancies that reaches only a few of their arrangements, so a phase's lowest one may lie several to tens of meV per formula unit under the one that is given. The search for the tetragonal phase leans against forms in which Hf and Zr lose their eighth bond, and of two searches for a sevenfold phase, one that keeps it whole is preferred to one that half collapses. Two cells' levels are lined up by the mean electrostatic potential at their O atoms. There is no vibrational, surface or interface energy.", "known_errors": ["The checks against measurements give mean differences, for r²SCAN+rVV10 unless another method is named. Our marks were set beforehand. A value's is in brackets, and changes between compositions or stresses have to be within 50% of their size, with 80% going the right way.", "The polar phase's lattice constants, against measured ones of HfO2 with Ce, Y or Zr and of ZrO2: 0.6% off on 16 values (mark 1%). This met our marks.", "The HSE06 gap, against a film of Hf0.5Zr0.5O2: 6% too high on 1 value (mark 10%). This met our marks.", "The tetragonal phase's energy over the monoclinic's at 0 K, against the heats of that change in hot HfO2 and ZrO2: 28% too high on 2 values (mark 30%); the change is 98% off. This missed our marks.", "Whether the dopants with which one lab found a high remanent polarisation (Y, La, Sr, Ba, Nd, Sm and Er) favour polar over monoclinic HfO2, at 6.25%, more than those with a low one (Al, Ga, In, Mg, Co and Ni): 42 of 42 pairs go the right way. This met our marks. The order within either group wasn't tested.", "Which way HfO2's phases move with more Y, Sr, Ba, Mg or Ce, against experiment: 5 of 6 go the right way. This met our marks. The wrong one is Mg's.", "Other dopants weren't checked, nor the effects of vacancies or strain.", "VASP's r²SCAN+rVV10 differs by 6% on 23 energies (of 36 meV per formula unit on average).", "In undoped crystals, on 33 energies (of 47 meV per formula unit on average), the differences from the RPA are 6% for r²SCAN+rVV10, 33% for r²SCAN, 13% for PBEsol, 35% for LDA and 50% for HSE06.", "A doped cell's stress-free phases are searched twice, the second time harder. So a lower form may remain.", "Another quasi-random arrangement of the dopants changed 84 energies between phases by 24% on average, and 28 meV per formula unit at most."], "doubts": ["Some of these results are doubtful; see the notes after them."], "energy_over_the_polar_phase_meV_per_formula_unit": {"monoclinic (P2₁/c)": {"r²SCAN+rVV10": -14.1, "r²SCAN": -27.6, "PBEsol": -31.4, "HSE06": -41.6, "methods_agree_on_the_sign": "yes among these, but the polar phase isn't kept in LDA"}, "antipolar orthorhombic (Pbca)": {"r²SCAN+rVV10": 10.6, "r²SCAN": 14.7, "PBEsol": 11.1, "HSE06": 15.8, "methods_agree_on_the_sign": "yes among these, but the polar phase isn't kept in LDA"}, "tetragonal (P4₂/nmc)": {"r²SCAN+rVV10": -41.3, "r²SCAN": -35.0, "PBEsol": -37.8, "HSE06": -33.0, "methods_agree_on_the_sign": "yes among these, but the polar phase isn't kept in LDA"}}, "lowest_of_these": {"r²SCAN+rVV10": "tetragonal", "r²SCAN": "tetragonal", "PBEsol": "tetragonal", "HSE06": "monoclinic"}, "r²SCAN+rVV10_over_the_polar_phase_in_two_other_quasi_random_arrangements_searched_once_meV_per_formula_unit": ["no polar phase was found", {"monoclinic": -59.7, "antipolar": -6.2, "tetragonal": -35.3}], "changes": {"from": "ZrO2, stress-free", "the monoclinic (P2₁/c) phase's energy over the polar phase's, in meV per formula unit": {"r²SCAN+rVV10": 20.1, "r²SCAN": 22.8, "PBEsol": 21.3, "HSE06": 21.1, "methods_agree_on_the_sign": "yes among these, but the polar phase isn't kept in LDA"}, "the antipolar orthorhombic (Pbca) phase's energy over the polar phase's, in meV per formula unit": {"r²SCAN+rVV10": 24.4, "r²SCAN": 24.7, "PBEsol": 22.3, "HSE06": 23.2, "methods_agree_on_the_sign": "yes among these, but the polar phase isn't kept in LDA"}, "the tetragonal (P4₂/nmc) phase's energy over the polar phase's, in meV per formula unit": {"r²SCAN+rVV10": -68.1, "r²SCAN": -65.4, "PBEsol": -63.8, "HSE06": -64.7, "methods_agree_on_the_sign": "yes among these, but the polar phase isn't kept in LDA"}, "the polar phase's gap, in eV": {"r²SCAN+rVV10": -2.39, "r²SCAN": -2.36, "PBEsol": -2.96, "HSE06": -1.64, "methods_agree_on_the_sign": "yes among these, but the polar phase isn't kept in LDA"}, "the polar phase's last filled and first empty levels, in eV": {"HSE06": [0.96, -0.68]}}, "phases": {"polar orthorhombic (Pca2₁)": {"search": "PET-MAD relaxed 539 starts, of which 80 kept this phase, and r²SCAN+rVV10 refined 6.", "r²SCAN+rVV10": {"a_b_c_A": [5.202, 5.036, 5.059], "volume_per_cation_site_A3": 33.13, "by_element": {"Cr": {"coordination": 5.3, "bond_A": 1.99, "bader_charge_e": 1.87}, "Zr": {"coordination": 6.4, "bond_A": 2.129, "bader_charge_e": 2.67}, "O": {"coordination": 3.3, "bond_A": 2.104, "bader_charge_e": -1.32}}, "mean_anion_shifts_from_fluorite_A": {"tetragonal_along_a": 0.334, "polar_along_c": 0.182, "antipolar_along_c": 0.232}, "moment_muB": 18.0, "rms_shift_from_the_pure_phase_A": 0.26}, "r²SCAN": {"a_b_c_A": [5.225, 5.046, 5.073]}, "PBEsol": {"a_b_c_A": [5.183, 5.032, 5.049]}, "gap_eV": {"r²SCAN+rVV10": 2.01, "r²SCAN": 2.04, "PBEsol": 0.91, "HSE06": 3.88}, "lowest_sites_found": [{"what": "anion vacancy", "bonded_sites": ["Cr", "Zr", "Zr", "Zr"], "nearest_dopant_A": 2.1, "nearest_vacancy_A": 6.2}, {"what": "anion vacancy", "bonded_sites": ["Cr", "Cr", "Zr"], "nearest_dopant_A": 2.0, "nearest_vacancy_A": 3.1}, {"what": "anion vacancy", "bonded_sites": ["Cr", "Cr", "Zr", "Zr"], "nearest_dopant_A": 2.1, "nearest_vacancy_A": 3.1}]}, "monoclinic (P2₁/c)": {"search": "PET-MAD relaxed 243 starts, of which 224 kept this phase, and r²SCAN+rVV10 refined 7.", "r²SCAN+rVV10": {"a_b_c_A": [5.277, 5.111, 5.128], "angles_deg": [90.0, 90.0, 98.6], "volume_per_cation_site_A3": 34.18, "by_element": {"Cr": {"coordination": 5.2, "bond_A": 1.989, "bader_charge_e": 1.86}, "Zr": {"coordination": 6.5, "bond_A": 2.129, "bader_charge_e": 2.67}, "O": {"coordination": 3.3, "bond_A": 2.102, "bader_charge_e": -1.32}}, "moment_muB": 18.0}, "r²SCAN": {"a_b_c_A": [5.295, 5.128, 5.135], "angles_deg": [90.0, 90.0, 98.7]}, "PBEsol": {"a_b_c_A": [5.265, 5.099, 5.117], "angles_deg": [90.0, 90.0, 99.0]}, "LDA": {"a_b_c_A": [5.216, 5.057, 5.077], "angles_deg": [90.0, 90.0, 99.0]}, "gap_eV": {"r²SCAN+rVV10": 1.29, "r²SCAN": 1.31, "PBEsol": 0.32, "LDA": 0.18, "HSE06": 3.1}, "last_filled_and_first_empty_levels'_shifts_from_the_polar_phase_eV": {"HSE06": [0.0, -0.78]}, "lowest_sites_found": [{"what": "anion vacancy", "bonded_sites": ["Cr", "Cr", "Zr"], "nearest_dopant_A": 2.0, "nearest_vacancy_A": 2.8}, {"what": "anion vacancy", "bonded_sites": ["Cr", "Cr", "Zr"], "nearest_dopant_A": 2.1, "nearest_vacancy_A": 2.8}, {"what": "anion vacancy", "bonded_sites": ["Cr", "Zr", "Zr"], "nearest_dopant_A": 2.1, "nearest_vacancy_A": 6.2}]}, "antipolar orthorhombic (Pbca)": {"search": "PET-MAD relaxed 363 starts, of which 204 kept this phase, and r²SCAN+rVV10 refined 14.", "r²SCAN+rVV10": {"a_b_c_A": [5.168, 5.012, 5.075], "volume_per_cation_site_A3": 32.87, "by_element": {"Cr": {"coordination": 5.5, "bond_A": 2.01, "bader_charge_e": 1.86}, "Zr": {"coordination": 6.6, "bond_A": 2.135, "bader_charge_e": 2.68}, "O": {"coordination": 3.3, "bond_A": 2.11, "bader_charge_e": -1.32}}, "moment_muB": 18.0}, "r²SCAN": {"a_b_c_A": [5.18, 5.027, 5.088]}, "PBEsol": {"a_b_c_A": [5.154, 5.0, 5.061]}, "LDA": {"a_b_c_A": [5.111, 4.96, 5.02]}, "gap_eV": {"r²SCAN+rVV10": 1.59, "r²SCAN": 1.65, "PBEsol": 0.68, "LDA": 0.49, "HSE06": 3.38}, "last_filled_and_first_empty_levels'_shifts_from_the_polar_phase_eV": {"HSE06": [-0.01, -0.51]}, "lowest_sites_found": [{"what": "anion vacancy", "bonded_sites": ["Cr", "Cr", "Zr"], "nearest_dopant_A": 2.0, "nearest_vacancy_A": 3.0}, {"what": "anion vacancy", "bonded_sites": ["Cr", "Cr", "Zr"], "nearest_dopant_A": 2.0, "nearest_vacancy_A": 3.0}, {"what": "anion vacancy", "bonded_sites": ["Cr", "Zr", "Zr"], "nearest_dopant_A": 2.0, "nearest_vacancy_A": 5.9}]}, "tetragonal (P4₂/nmc)": {"search": "PET-MAD relaxed 243 starts, of which 223 kept this phase, and r²SCAN+rVV10 refined 18.", "r²SCAN+rVV10": {"a_b_c_A": [5.102, 5.044, 5.073], "volume_per_cation_site_A3": 32.64, "by_element": {"Cr": {"coordination": 5.3, "bond_A": 1.982, "bader_charge_e": 1.86}, "Zr": {"coordination": 6.7, "bond_A": 2.145, "bader_charge_e": 2.68}, "O": {"coordination": 3.3, "bond_A": 2.113, "bader_charge_e": -1.33}}, "moment_muB": 18.0, "rms_shift_from_the_pure_phase_A": 0.4, "share_of_Hf_and_Zr_with_eight_bonds_of_those_that_vacancies_allow": 0.55}, "r²SCAN": {"a_b_c_A": [5.119, 5.053, 5.089]}, "PBEsol": {"a_b_c_A": [5.092, 5.026, 5.063]}, "LDA": {"a_b_c_A": [5.046, 4.986, 5.019]}, "gap_eV": {"r²SCAN+rVV10": 1.8, "r²SCAN": 1.74, "PBEsol": 0.66, "LDA": 0.48, "HSE06": 3.62}, "last_filled_and_first_empty_levels'_shifts_from_the_polar_phase_eV": {"HSE06": [0.08, -0.18]}, "lowest_sites_found": [{"what": "anion vacancy", "bonded_sites": ["Cr", "Cr", "Cr", "Zr"], "nearest_dopant_A": 2.1, "nearest_vacancy_A": 3.2}, {"what": "anion vacancy", "bonded_sites": ["Cr", "Zr", "Zr", "Zr"], "nearest_dopant_A": 2.1, "nearest_vacancy_A": 3.2}, {"what": "anion vacancy", "bonded_sites": ["Cr", "Zr", "Zr", "Zr"], "nearest_dopant_A": 2.1, "nearest_vacancy_A": 5.2}]}, "non-polar orthorhombic (Pbcn)": {"search": "PET-MAD relaxed 515 starts, of which 13 kept this phase, and r²SCAN+rVV10 refined 5.", "not_found": "In r²SCAN+rVV10 it relaxed to a structure nearer to the polar phase. It ended 0.36 Å rms from the pure polar phase, with 6 atoms over 0.7 Å from its sites, and 29% of the way to the tetragonal phase. That end lies at +36.7 meV per formula unit from the polar phase."}}, "r²SCAN+rVV10_structure_of_the_polar_phase": {"cell_A": [[10.405, 0.0, 0.0], [0.0, 10.071, 0.0], [0.0, 0.0, 10.117]], "fractional_positions": {"Cr": "0.0151 0.9935 0.0144; 0.2255 0.4980 0.2671; 0.4523 0.2343 0.2933; 0.5124 0.4914 0.5058; 0.4748 0.7515 0.7482; 0.7816 0.4926 0.2621", "Zr": "0.0225 0.0011 0.5073; 0.9808 0.2358 0.2346; 0.9745 0.2476 0.7326; 0.0211 0.5058 0.9998; 0.0073 0.5131 0.4970; 0.9861 0.7411 0.2478; 0.9920 0.7472 0.7581; 0.2341 0.0066 0.2441; 0.2579 0.9876 0.7584; 0.2765 0.2714 0.0313; 0.2549 0.2463 0.5152; 0.2399 0.5136 0.7391; 0.2623 0.7420 0.9955; 0.2758 0.7251 0.4853; 0.5086 0.0186 0.0005; 0.5096 0.9967 0.4994; 0.4826 0.2465 0.7472; 0.5243 0.5239 0.9791; 0.4859 0.7343 0.2355; 0.7312 0.0095 0.2367; 0.7331 0.0108 0.7461; 0.7689 0.2373 0.9873; 0.7434 0.2512 0.4784; 0.7347 0.5171 0.7357; 0.7648 0.7468 0.0033; 0.7652 0.7618 0.5136", "O": "0.1326 0.1375 0.1029; 0.1037 0.1444 0.3788; 0.1373 0.1411 0.6580; 0.0941 0.3919 0.1637; 0.1777 0.4049 0.4238; 0.0748 0.4042 0.6567; 0.1856 0.4029 0.9149; 0.1423 0.6425 0.1218; 0.1142 0.6331 0.3691; 0.1361 0.6468 0.6195; 0.1202 0.6391 0.8724; 0.0697 0.9079 0.1726; 0.1850 0.9003 0.4168; 0.0866 0.9030 0.6744; 0.1689 0.9154 0.9260; 0.3898 0.1152 0.1422; 0.3511 0.1067 0.3873; 0.3896 0.0986 0.6360; 0.3467 0.1277 0.8887; 0.3465 0.3629 0.1976; 0.4285 0.3290 0.4568; 0.3167 0.3386 0.6870; 0.4401 0.3535 0.9325; 0.3982 0.6230 0.0976; 0.3747 0.5951 0.3542; 0.3854 0.5902 0.6082; 0.3706 0.6221 0.8573; 0.3276 0.8501 0.1608; 0.4332 0.8346 0.4060; 0.3354 0.8366 0.6525; 0.4160 0.8717 0.8862; 0.6413 0.1385 0.1106; 0.5965 0.1325 0.3663; 0.6336 0.1416 0.6164; 0.6117 0.1423 0.8664; 0.6571 0.4118 0.3880; 0.5738 0.4056 0.6658; 0.6849 0.4084 0.9107; 0.6414 0.6042 0.1444; 0.6390 0.6240 0.5779; 0.6157 0.6565 0.8557; 0.5755 0.8903 0.1481; 0.6720 0.8948 0.4029; 0.5873 0.8853 0.6563; 0.6823 0.9107 0.9190; 0.8872 0.0957 0.1135; 0.8476 0.1255 0.3596; 0.8823 0.1142 0.6070; 0.8794 0.1051 0.8612; 0.8183 0.3390 0.1525; 0.9079 0.3763 0.3816; 0.8251 0.3564 0.6455; 0.9394 0.3407 0.9107; 0.8967 0.5945 0.1358; 0.8474 0.6272 0.3806; 0.8898 0.6174 0.6318; 0.8646 0.6082 0.8793; 0.8188 0.8365 0.1761; 0.9325 0.8530 0.4215; 0.8379 0.8564 0.6760; 0.9326 0.8391 0.9387"}}, "notes_on_the_results": {"doubts": ["The cell that is listed as the polar phase is strongly distorted, and lies 28% of the way to the tetragonal phase. The other energies count from it.", "In LDA, the polar phase relaxed to a structure nearer to the tetragonal phase. It ended 0.42 Å rms from the pure tetragonal phase, with 6 atoms over 0.7 Å from its sites, and 23% of the way to the antipolar phase.", "The cell that is listed as tetragonal is so only on average. It has distorted with the cell's own period, and only 55% of the Hf and Zr that could have eight bonds keep them. An undistorted tetragonal phase would lie higher."]}, "run_times": ["one phase's search with PET-MAD, and its r²SCAN+rVV10 relaxations in our DFT code, 20 runs (93 atoms): 969 to 8,796 s each on 8 vCPUs (AMD EPYC).", "tighter r²SCAN+rVV10 relaxations of the phases in our DFT code, 11 runs (93 atoms): 86 to 419 s each on 8 vCPUs (AMD EPYC, Intel Xeon).", "r²SCAN+rVV10 single points in our DFT code, with a search for lower electronic states and Bader charges (93 atoms): 3,369 s on 8 vCPUs (Intel Xeon).", "the phases, bands and saddle relaxed again in r²SCAN, in our DFT code, with steps from PET-MAD (93 atoms): 20,517 s on 8 vCPUs (AMD EPYC).", "tighter r²SCAN relaxations of the phases in our DFT code (93 atoms): 908 s on 8 vCPUs (AMD EPYC 9755).", "r²SCAN single points in our DFT code, with a search for lower electronic states (93 atoms): 1,503 s on 8 vCPUs (AMD EPYC 9755).", "the phases, bands and saddle relaxed again in PBEsol, in our DFT code, with steps from PET-MAD (93 atoms): 9,996 s on 8 vCPUs (Intel Xeon).", "tighter PBEsol relaxations of the phases in our DFT code (93 atoms): 551 s on 8 vCPUs (Intel Xeon).", "PBEsol single points in our DFT code, with a search for lower electronic states (93 atoms): 1,361 s on 8 vCPUs (Intel Xeon).", "the phases, bands and saddle relaxed again in LDA, in our DFT code, with steps from PET-MAD (93 atoms): 746 s on 8 vCPUs (Intel Xeon).", "tighter LDA relaxations of the phases in our DFT code (93 atoms): 263 s on 8 vCPUs (Intel Xeon).", "LDA single points in our DFT code, with a search for lower electronic states (93 atoms): 340 s on 8 vCPUs (AMD EPYC).", "HSE06 single points in our DFT code, with a search for lower electronic states (93 atoms): 3,811 s on 16 vCPUs (AMD EPYC).", "r²SCAN+rVV10 single points in our DFT code, with a search for lower electronic states (93 atoms): 364 s on 16 vCPUs (AMD EPYC)."]}